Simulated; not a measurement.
{"formula": "Zn2TaN3", "space_group": "Cmc2_1", "property": "point defect", "of": {"defect": "Ti on Ta's site"}, "method": {"name": "HSE06 supercell at one k-point, with the atoms held where r²SCAN left them after a search in PBEsol, and corrected for its size", "program": "VASP 6.6.1, with our DFT code for the band gap and the permittivities, and pydefect 0.10.1 for the correction", "known_error": "Only two deep acceptors' levels were checked, which were 0.06 and 0.13 eV deeper than measured."}, "notes": ["Charges from +3 to −1 were calculated, in a supercell of 72 atoms whose images lie 9.8 Å apart. There, at one mean-value k-point, away from Γ, VASP relaxed 13 defect structures with PBEsol, and then, with r²SCAN, the best at each charge that the defect held. A relaxation stops, often at its first step in the second functional, once it is predicted to gain under 4 meV more in the first or 8 meV in the second, and that gain is counted. One that runs out of steps may have up to 50 meV left. The size correction (after Kumagai and Oba) uses a static permittivity of 11.3 to 12.6 by axis.", "Where Ti has a partly filled d or f shell, its levels are less sure, since its structures and spins are r²SCAN's, and a hybrid too can misplace such a shell.", "This Ti has no valence electron left to give once the defect's charge is −1, so at +3 the further holes are on the host's atoms, some of which may have formed a new bond. Only the nearest neighbours are listed, so longer bonds may be left out.", "The remaining notes are on the crystal's structure and ground state.", "The gap in r²SCAN is typically 20 to 30% too narrow, by our tests."], "caution": "Some of these results are doubtful; see the notes after them.", "structure": {"cell": {"a": 9.798, "b": 5.733, "c": 5.376}, "sites": [["Zn", "8b", 0.1721, 0.1616, 0], ["Ta", "4a", 0, 0.3298, 0.4902], ["N", "4a", 0, 0.3462, 0.8588], ["N", "8b", 0.1596, 0.1699, 0.3776]], "relaxed_in": "r²SCAN", "starting_structure": "a calculated one from the Materials Project"}, "values": {"host_band_gap_eV": 3.5, "stable_charges": [3, -1], "transition_levels": [{"charges": "+3/-1", "above_valence_band_eV": 0.52, "below_conduction_band_eV": 2.97}]}, "ground_state": {"method": "r²SCAN", "program": "our DFT code", "energy_above_hull_meV_per_atom": 0, "magnetic_order": "none"}, "notes_on_the_results": {"notes": ["VASP then ran HSE06 on six of the defect's structures and on the perfect cell, with the atoms held. Those are the states that were stable in r²SCAN or might become so, and the hybrid hasn't tested any other charge. The valence-band top is the perfect cell's highest level, moved by r²SCAN's step from its k-point to the true top, and the gap of 3.5 eV is HSE06's by our DFT code. These values leave out spin–orbit coupling, which narrows the ground state's gap by 0.04 eV.", "As the Fermi level rises through the gap, the defect's charge goes from +3 to −1. (+3/−1) lies 0.52 eV above the valence-band top and 2.97 eV below the conduction-band bottom. It takes more than one electron at once (negative U), and there the charge +2 lies 0.38 eV higher, +1 lies 0.66 eV higher and 0 lies 0.23 eV higher.", "Counting from the valence-band top, the study from r²SCAN's energies, in the same gap, has (+3/−1) at 0.47 eV.", "At a charge of −1, it has 4 N at 1.87 to 1.99 Å, where Ta had 4 N at 1.91 to 1.99 Å. At a charge of +3, it has 4 N at 1.88 to 2.01 Å, where Ta had 4 N at 1.91 to 1.99 Å, and lies 0.9 Å off the site, and one N atom has moved 1.3 Å off its site.", "At a charge of +3, HSE06 leaves a force of 1.1 eV/Å, net of any in the perfect cell, on an atom, so that state might gain up to some tenths of an eV by relaxing.", "HSE06 often makes so wide a gap too narrow, by a few tenths of an eV or, in the widest, by over 2 eV, so levels may lie further from one edge or both than is given, and one just inside the true gap may be missed."]}, "run_times": {"this_property": ["Our DFT code, r²SCAN single point (12 atoms, 72 k-points): 10 s on 4 vCPUs (AMD EPYC).", "Our DFT code, HSE06 single point with band energies (12 atoms, 64 k-points, bands at 2 k-points): 38 s on 16 vCPUs (AMD EPYC).", "Our DFT code, r²SCAN single point with band energies (12 atoms, 126 k-points, bands at 4 k-points): 13 s on 4 vCPUs (AMD EPYC).", "Our DFT code, r²SCAN DFPT Γ-point phonons, permittivity and Born charges with their ground state (12 atoms, 90 k-points, further k-points of its own for the field's response): 39 s on 16 vCPUs (Intel Xeon).", "pydefect, finite-size charge corrections, 21 runs: 2 to 3 s each on 4 vCPUs (AMD EPYC), summing to 46 s.", "Its runs, timed or not, include those on the perfect crystal, and the semilocal search for the defect's structures."]}}